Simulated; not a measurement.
{"formula": "Li4Sr3Si2N6", "space_group": "C2/m", "property": "effective masses", "method": {"name": "r²SCAN without spin–orbit coupling or phonons, as the bare bands' conductivity masses, averaged over each edge's carriers at 300 K", "program": "The DFT code and BoltzTraP2 26.3.1", "known_error": "In our tests against HSE06 with spin–orbit coupling, r²SCAN's mean masses were 8% off for the electrons of 12 semiconductors and 13% off for the holes of nine, which were mostly too light."}, "notes": ["A carrier's mass is the harmonic mean over directions.", "The distance to the next band is the least at one k-point, among the states within 0.1 eV of the edge.", "Coordinates of k are in the reciprocal axes of the conventional cell.", "The remaining notes are on the crystal's structure and ground state.", "The gap in r²SCAN is typically 20 to 30% too narrow, by our tests."], "values": {"electron_mass_mₑ": 0.75, "electron_masses_by_direction_mₑ": {"along b": 0.33, "at 21° from [10−1]": 1.4, "at 21° from [101]": 3.5}, "electron_density_of_states_mass_mₑ": 1.3, "effective_density_of_conduction_states_at_300_K_per_cm3": 3.9e+19, "conduction_bottom_at": "zone-boundary point k = (0, 1, 0)", "distance_to_the_next_conduction_band_eV": 0.9, "hole_mass_mₑ": 0.92, "hole_masses_by_direction_mₑ": {"along b": 0.58, "at 9° from [101]": 0.69, "at 8° from [10−1]": 9.7}, "hole_density_of_states_mass_mₑ": 2.3, "effective_density_of_valence_states_at_300_K_per_cm3": 8.7e+19, "valence_top_at": "near k = (0.19, 1, −0.29)", "distance_to_the_next_valence_band_eV": 0.19}, "structure": {"cell": {"a": 6.116, "b": 9.649, "c": 6.193, "beta": 89.73}, "sites": [["Li", "8j", 0.1382, 0.324, 0.1206], ["Sr", "2a", 0, 0, 0], ["Sr", "4h", 0, 0.1919, 0.5], ["Si", "4i", 0.39, 0, 0.3277], ["N", "4i", 0.3185, 0, 0.6212], ["N", "8j", 0.1991, 0.3499, 0.7956]], "relaxed_in": "r²SCAN", "starting_structure": "a calculated one from the Materials Project"}, "ground_state": {"method": "r²SCAN", "program": "dft", "energy_above_hull_meV_per_atom": 0, "magnetic_order": "none"}, "run_times": {"this_property": ["r²SCAN single point with band energies, 5 runs (15 atoms, 48 k-points): from 6 s (bands at 90 k-points) to 24 s (bands at 282 k-points) on 16 vCPUs, summing to 55 s.", "r²SCAN single point with band energies (15 atoms, 48 k-points, bands at 1 k-point): 7 s on 4 vCPUs (AMD EPYC).", "BoltzTraP2, band interpolation and Boltzmann transport (15 atoms, 3 bands, 594 irreducible k-points): 5 s on 4 vCPUs (AMD EPYC).", "Together these used 15 vCPU-minutes."]}}